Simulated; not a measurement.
{"formula": "CsBr2F11", "space_group": "I4/mcm", "property": "spin–orbit splittings at the band edges", "method": {"name": "r²SCAN with spin–orbit coupling", "program": "dft", "known_error": "In our tests on 11 semiconductors with no atom heavier than tellurium, r²SCAN's split-off energies were typically 5% under the measured ones (in Carrier and Wei, arXiv:cond-mat/0403409), while its gaps are usually too narrow, and its spin splittings have had only one test against measurement (Sakano et al., arXiv:1205.3005)."}, "notes": ["The bands, and so the gap, were made self-consistent with spin–orbit coupling, with no atom moved.", "The crystal has an inversion, which with time reversal keeps every level twofold, so no band's spins are split.", "Coordinates of k are in the reciprocal axes of the conventional cell.", "The remaining notes are on the crystal's structure and ground state.", "The gap of a halide in r²SCAN is typically 25 to 35% too narrow, by our tests."], "values": {"r²SCAN_gap_without_the_coupling_eV": 3.52, "r²SCAN_gap_with_the_coupling_eV": 3.48, "valence_top_at": "zone-boundary point k = (0, 0, 1)", "conduction_bottom_at": "zone-boundary point k = (0, 0, 1)", "valence_spin_splitting_meV": 0, "valence_spin_splitting_coefficient_α_eV_Å": 0, "conduction_spin_splitting_meV": 0, "conduction_spin_splitting_coefficient_α_eV_Å": 0}, "structure": {"cell": {"a": 9.772, "c": 12.604}, "sites": [["Cs", "4a", 0, 0, 0.25], ["Br", "8h", 0.1581, 0.6581, 0], ["F", "4d", 0, 0.5, 0], ["F", "8h", 0.2845, 0.7845, 0], ["F", "32m", 0.0728, 0.2392, 0.3968]], "relaxed_in": "r²SCAN", "starting_structure": "a calculated one from the Alexandria database"}, "ground_state": {"method": "r²SCAN", "program": "dft", "energy_above_hull_meV_per_atom": 15, "magnetic_order": "none"}, "notes_on_the_results": {"notes": ["Without the coupling, neither edge is a threefold level that lies clear of the other bands, so no split-off energy is given.", "The remaining notes are on the crystal's structure and ground state.", "The crystal's relaxation began in space group Ibam with 28 atoms in the primitive cell, and ended within 0.03 Å of the higher symmetry of space group I4/mcm."]}, "run_times": {"this_property": ["r²SCAN+SOC single point with band energies (28 atoms, 16 k-points, with a search for the band edges over many further k-points): 37 s on 16 vCPUs (Intel Xeon)."]}}